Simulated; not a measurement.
{"formula": "ScZrPt2Zn2", "space_group": "P-3m1", "property": "orbital make-up of the electronic states", "method": {"name": "r²SCAN, with Löwdin's projections of the states", "program": "our DFT code", "known_error": "In our tests on 61 crystals, our DFT code and VASP agreed within 0.05 eV on a centre and 1 point on a share nine times in ten, but another choice of orbitals often changes a share by 10 to 60% of itself, and typically moves a centre by 0.1 eV, or by 0.3 for an early metal's d and 0.7 for a metal's p."}, "notes": ["Our DFT code projects the states on free atoms' orbitals, made orthogonal by Löwdin's method, and our own script averages over energy, so counts and shares are approximate.", "A shell's centre is the mean energy of the middle 80% of its filled states, over all its element's atoms, and its marks are the means around their 10% and 90% points. Its count includes its share of the bonds, so a formally empty shell has one too.", "In our tests against measurement (in arXiv:1505.05245 and arXiv:2007.11150), r²SCAN put the d states of Zn and Cd 1.6 to 3.2 eV too high.", "Energies are from the Fermi level, and states are counted down to −12 eV, or −17 for Sc 3d, Zr 4d and Zn 3d. A shell may have gaps between its marks, so its centre is a mean and needn't be a level. Weight in a distant band can pull a mark far out, and the centre too.", "Densities of states are of both spins, and are converged to about 5%, except beside narrow peaks and in dips. Those at the Fermi level are averaged over about 0.1 eV, so beside a steep edge they take in its tail.", "The rest of the states lies in shells that aren't named, such as most elements' outer s, or in no orbital, as between the atoms. Most metals' empty p shells aren't projected on, so their neighbours' counts and shares take in part of that weight.", "The d shell of Sc is wide enough to take in part of the neighbours' states, so its weight in the filled states and at the Fermi level can be too high.", "These states are calculated without spin–orbit coupling, which would split Pt 5d."], "structure": {"cell": {"a": 4.396, "c": 6.065}, "sites": [["Sc", "1a", 0, 0, 0], ["Zr", "1b", 0, 0, 0.5], ["Pt", "2d", "1/3", "2/3", 0.2537], ["Zn", "2d", "1/3", "2/3", 0.7568]], "relaxed_in": "r²SCAN", "starting_structure": "a calculated one from the Alexandria database"}, "values": {"filled_shells": {"Sc 3d": {"electrons_per_atom": 2.0, "centre_eV": -2.24, "lower_mark_eV": -5.6, "upper_mark_eV": -0.2}, "Zr 4d": {"electrons_per_atom": 3.2, "centre_eV": -2.57, "lower_mark_eV": -5.8, "upper_mark_eV": -0.3}, "Pt 5d": {"electrons_per_atom": 9.1, "centre_eV": -3.52, "lower_mark_eV": -5.3, "upper_mark_eV": -2.3}, "Zn 3d": {"electrons_per_atom": 9.9, "centre_eV": -7.29, "lower_mark_eV": -7.5, "upper_mark_eV": -6.7}}, "states_at_the_fermi_level_per_eV_per_atom": 0.51, "mean_states_per_eV_per_atom_in_ranges_from_the_fermi_level": {"−1.5 to 0 eV": 0.49, "−0.3 to 0 eV": 0.63, "0 to 0.3 eV": 0.47, "0 to 1.5 eV": 0.63}, "shares_at_the_fermi_level_percent": {"Zr 4d": 30, "Sc 3d": 22, "Pt 5d": 13, "the rest": 35}, "states_at_the_fermi_level_per_eV_per_atom_of_its_element": {"Sc 3d": 0.68, "Zr 4d": 0.92, "Pt 5d": 0.19, "Zn 3d": 0.008}}, "ground_state": {"method": "r²SCAN", "program": "our DFT code", "energy_above_hull_meV_per_atom": 91, "magnetic_order": "none"}, "notes_on_the_results": {"notes": ["Within 1.5 eV of the Fermi level the density of states, per eV and atom and averaged over about 0.1 eV, is highest (0.87) at +0.65 eV. Within 1.5 eV of the Fermi level it is lowest (0.28) at −1.20 eV."]}, "run_times": {"this_property": ["Our DFT code, r²SCAN single point with density of states (6 atoms, 486 k-points, 3,179-point k-mesh for the density of states): 7 s on 16 vCPUs (AMD EPYC)."]}}